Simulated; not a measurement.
{"formula": "Y5RuZn4", "space_group": "P4/mmm", "property": "Mössbauer parameters", "of": {"nucleus": "99Ru"}, "method": {"name": "r²SCAN", "program": "dft", "known_error": "In our tests its isomer shifts missed 11 measured ones by 0.06 mm/s on average, of a range of 1.9."}, "notes": ["The parameters are for atoms at rest. Velocities are for the γ ray of 89.4 keV. The coupling is eQVzz, for the excited level's tabulated quadrupole moment Q of +231 mb (Stone, IAEA, INDC(NDS)-0833, 2021).", "The isomer shift is against Ru metal, from the density at the nucleus by a straight line that is fitted to the measured shifts of 11 sites. Four of those are complex ions, which we calculated in salts of our own choice. We haven't compared this nucleus's calculated couplings with measured ones."], "structure": {"cell": {"a": 3.518, "c": 17.795}, "sites": [["Y", "1a", 0, 0, 0], ["Y", "2g", 0, 0, 0.2033], ["Y", "2g", 0, 0, 0.409], ["Ru", "1d", 0.5, 0.5, 0.5], ["Zn", "2h", 0.5, 0.5, 0.1012], ["Zn", "2h", 0.5, 0.5, 0.3035]], "relaxed_in": "r²SCAN", "starting_structure": "a calculated one from the Alexandria database"}, "values": {"sites": {"Ru": {"isomer_shift_mm_per_s": -0.11, "quadrupole_coupling_mm_per_s": 0.28, "Vzz_1e21_V_per_m2": 3.56, "asymmetry": 0, "Vzz_axis": "along c"}}}, "ground_state": {"method": "r²SCAN", "program": "dft", "energy_above_hull_meV_per_atom": 14, "magnetic_order": "none"}, "notes_on_the_results": {"notes": ["By Löwdin's projections, Ru's d orbitals hold 7.56 electrons, and dxy + dx²−y² − (dxz + dyz)/2 − dz² is −0.07, with z along the axis of Vzz. These counts move charge from anions to cations, so they compare only between sites with like neighbours, and to about 0.03 electron. A positive imbalance makes Vzz more positive, but uneven p orbitals, which aren't counted, often outweigh it."]}, "run_times": {"this_property": ["r²SCAN single point with electric field gradients, 2 runs (10 atoms): 11 s (900 k-points) and 19 s (1,734 k-points) on 16 vCPUs (AMD EPYC).", "r²SCAN single point (10 atoms, 392 k-points): 31 s on 4 vCPUs (AMD EPYC).", "Together these used 10 vCPU-minutes."]}}